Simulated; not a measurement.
{"series": "Loss of OMe from Mo(OMe)ₙ as a radical, in the gas", "what_changes": "the number of ligands, n", "about": "These values are gathered from the members' own records, and the series may have further members that aren't given here. A pair of members is compared in the methods that have both. The methods disagree on it if two put it in opposite orders, each by more than any stated margin, and it's otherwise too close to tell if one is within that margin. Signs are counted likewise. A percentage is null where the mean size is within the margin. Agreement between methods doesn't show that they're right.", "quantities": [{"quantity": "the reaction's enthalpy at 298 K, in kJ/mol", "methods_and_checks": ["Single points, in Gaussian bases, on PBE0-D3(BJ) structures, with shared vibrational and spin–orbit terms. CCSD(T) is in a triple-zeta basis, with MP2's correction to quadruple zeta. A member may never have been made. The check that follows covers only the members that are marked as within it. On 30 measured transition metals' bond enthalpies (nearly all to F, Cl or methyl, and none of them to Zr or Hf), ωB97M-V is off by a mean of 18 kJ/mol (4.8%), and passes the marks that were set beforehand."], "members": [{"member": "Mo(OMe)6", "note": "ωB97M-V's reaction energy is 29 kJ/mol below CCSD(T)'s 249 (both electronic), so the main value is unsure.", "ωB97M-V": 206.2, "PBE0-D3(BJ)": 206.9, "r²SCAN-D4": 251.1, "ωB97M(2)": 239.1, "CCSD(T)": 235.1}, {"member": "Mo(OMe)5", "note": "The methods disagree on the spin of Mo(OMe)4: the triplet is lower in PBE0-D3(BJ) and r²SCAN-D4. Every value is for the singlet.", "ωB97M-V": 288.3, "PBE0-D3(BJ)": 297.8, "r²SCAN-D4": 314.4, "ωB97M(2)": 305.0, "CCSD(T)": 310.7}, {"member": "Mo(OMe)4", "note": "The methods disagree on the spin of Mo(OMe)4: the triplet is lower in PBE0-D3(BJ) and r²SCAN-D4. Every value is for the singlet.", "ωB97M-V": 306.9, "PBE0-D3(BJ)": 285.6, "r²SCAN-D4": 303.7, "ωB97M(2)": 330.8, "CCSD(T)": 319.2}], "agreement": {"margin": 4.0, "all methods": {"on_each_member's_sign": {"agree": 3, "disagree": 0}, "on_each_pair's_order": {"agree": 2, "disagree": 1}}, "PBE0-D3(BJ) against ωB97M-V": {"on_each_member's_sign": {"agree": 3, "disagree": 0}, "on_each_pair's_order": {"agree": 2, "disagree": 1}, "mean_difference": -3.7, "mean_absolute_difference_as_percent_of_the_mean_size": 3.9, "mean_absolute_difference_in_changes_between_members_as_percent_of_their_mean_size": 30.6}, "r²SCAN-D4 against ωB97M-V": {"on_each_member's_sign": {"agree": 3, "disagree": 0}, "on_each_pair's_order": {"agree": 2, "disagree": 1}, "mean_difference": 22.6, "mean_absolute_difference_as_percent_of_the_mean_size": 9.3, "mean_absolute_difference_in_changes_between_members_as_percent_of_their_mean_size": 47.8}, "ωB97M(2) against ωB97M-V": {"on_each_member's_sign": {"agree": 3, "disagree": 0}, "on_each_pair's_order": {"agree": 3, "disagree": 0}, "mean_difference": 24.5, "mean_absolute_difference_as_percent_of_the_mean_size": 9.2, "mean_absolute_difference_in_changes_between_members_as_percent_of_their_mean_size": 16.1}, "CCSD(T) against ωB97M-V": {"on_each_member's_sign": {"agree": 3, "disagree": 0}, "on_each_pair's_order": {"agree": 3, "disagree": 0}, "mean_difference": 21.2, "mean_absolute_difference_as_percent_of_the_mean_size": 7.9, "mean_absolute_difference_in_changes_between_members_as_percent_of_their_mean_size": 16.5}}}, {"quantity": "the length of the bond that breaks, in Å", "methods_and_checks": ["Relaxed in PBE0-D3(BJ), in the DFT code. On 33 measured gas-phase bond lengths, PBE0-D3(BJ) is off by a mean of 0.009 Å (0.5%), and passes the marks that were set beforehand."], "members": [{"member": "Mo(OMe)6", "PBE0-D3(BJ)": 1.905}, {"member": "Mo(OMe)5", "PBE0-D3(BJ)": 1.929}, {"member": "Mo(OMe)4", "PBE0-D3(BJ)": 1.856}]}]}